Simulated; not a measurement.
{"formula": "W2N3", "space_group": "P6_3/mmc", "property": "plasma frequency and Fermi velocity", "method": {"name": "r²SCAN+rVV10", "program": "The DFT code and BoltzTraP2 26.3.1", "known_error": "In our tests on 28 metals, its plasma frequencies missed the measured ones by 13% in the median and were mostly too high, most of all in the magnets Fe and FeSn, at 1.7 and 2.6 times the measured."}, "notes": ["BoltzTraP2 interpolated the bands from 2541 irreducible k-points. The sums over the Fermi surface are at 300 K, without spin–orbit coupling. The plasma frequency is Drude's, unscreened. All electrons are taken to have one mean free path λ, which isn't calculated. Correlations that make electrons heavier are left out.", "The remaining notes are on the crystal's structure and ground state.", "A real form can lie above another if it is made at high pressure or temperature. DFT can also misrank two forms, as r²SCAN puts rutile above anatase, and hcp Co above bcc."], "caution": "Some of these results are doubtful; see the notes after them.", "structure": {"cell": {"a": 2.889, "c": 15.402}, "sites": [["W", "4f", "1/3", "2/3", 0.6553], ["N", "2c", "1/3", "2/3", 0.25], ["N", "4f", "1/3", "2/3", 0.0833]], "relaxed_in": "r²SCAN+rVV10", "starting_structure": "a calculated one from the Materials Project"}, "values": {"plasma_frequency_eV": 3.83, "rms_fermi_velocity_1e5_m_per_s": 4.09, "resistivity_times_mean_free_path_1e-16_ohm_m2": 14.3, "lowest_plasma_frequency_eV": 2.2, "highest_plasma_frequency_eV": 4.42, "resistivity_times_mean_free_path_along_best_axis_1e-16_ohm_m2": 10.8, "resistivity_times_mean_free_path_along_worst_axis_1e-16_ohm_m2": 39.8}, "ground_state": {"method": "r²SCAN+rVV10", "program": "dft", "energy_above_hull_meV_per_atom": 380, "magnetic_order": "none"}, "notes_on_the_results": {"notes": ["The plasma frequency is 4.42 eV in the ab plane and 2.20 along c, with a root mean square of 3.83.", "The resistivity times λ is 10.8 × 10⁻¹⁶ Ω m² in the ab plane and 39.8 along c, with a harmonic mean of 14.3.", "These figures aren't quite converged: between the two densest k-meshes that were used, the lowest, the middle and the highest plasma frequency differ by 0.25, 0.01 and 0.01 eV, and their root mean square by 1%.", "The remaining notes are on the crystal's structure and ground state.", "The crystal lies 380 meV per atom above another structure of this formula, one from the Materials Project in space group Cm."]}, "run_times": {"this_property": ["r²SCAN+rVV10 single point with band energies (10 atoms, 588 k-points, bands at 60 k-points): 19 s on 4 vCPUs (AMD EPYC).", "r²SCAN+rVV10 single point with band energies, 9 runs (10 atoms, 588 k-points): from 7 s (bands at 408 k-points) to 33 s (bands at 1,271 k-points) on 16 vCPUs (AMD EPYC), summing to 2.5 min.", "BoltzTraP2, band interpolation and Boltzmann transport, 5 runs (10 atoms, 4 bands): from 4 s (60 irreducible k-points) to 68 s (2,541 irreducible k-points) on 4 vCPUs (AMD EPYC), summing to 96 s.", "Together these used 47 vCPU-minutes."]}}